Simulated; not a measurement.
{"formula": "LiNb2B6", "space_group": "P6/mmm", "property": "Bader charges", "method": {"name": "r²SCAN, with Bader's analysis of the density", "program": "our DFT code", "known_error": "In our tests on over 100 crystals, our DFT code's and VASP's mean charges of an element differed by 0.01 e in the median, and by about 0.3 e at most, in perchlorates, where our DFT code's match a calculation with all the electrons."}, "notes": ["A Bader charge is not an oxidation state: in a salt it's usually smaller, and in an alloy it also counts how the atoms share the space.", "Our own script averages the atoms' charges, and gives any maximum of the density on a bond between two like atoms of a non-metal or metalloid to those atoms.", "Electrons between the atoms, as in an electride, count as an atom's unless the density has a maximum there."], "structure": {"cell": {"a": 5.29, "c": 3.316}, "sites": [["Li", "1a", 0, 0, 0], ["Nb", "2c", "1/3", "2/3", 0], ["B", "6k", 0.33, 0, 0.5]], "relaxed_in": "r²SCAN", "starting_structure": "a calculated one from the Alexandria database"}, "values": {"mean_charges_e": {"Li": 0.87, "Nb": 1.51, "B": -0.65}, "mean_basin_volumes_Å3": {"Li": 2.8, "Nb": 11.6, "B": 9.1}}, "ground_state": {"method": "r²SCAN", "program": "our DFT code", "energy_above_hull_meV_per_atom": 0, "magnetic_order": "none"}, "run_times": {"this_property": ["Our DFT code, r²SCAN single point with Bader charges (9 atoms, 1,500 k-points): 14 s on 4 vCPUs (Intel Xeon)."]}}